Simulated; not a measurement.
{"formula": "Ga2Se3", "space_group": "Cc", "property": "relaxed structure and ground state", "method": {"name": "r²SCANh", "program": "dft", "in_general": "The crystal is relaxed with density functional theory in a plane-wave PAW code, using r²SCANh, a hybrid of r²SCAN with a tenth of exact exchange, with spin. DFT starts from a learned potential's guess (PET-MAD or PET-OMat) where that lies near the starting structure, and from the starting structure too where the guess goes far. A few collinear magnetic orders are tried wherever a moment survives, and the relaxation keeps the starting symmetry unless such an order lowers it. All this is at 0 K, for perfectly ordered crystals, without zero-point energy, spin–orbit coupling, a Hubbard U or long-range dispersion forces. Here r²SCAN relaxes each crystal first and searches its magnetic orders. r²SCANh then relaxes it again on a coarser k-mesh, and its energy is corrected to the usual mesh by the change that r²SCAN shows between the two. That leaves an error of about 2 meV per atom in an insulator, and up to 20 in a metal. Where both functionals give a crystal no moments and a gap of over 0.15 eV, and r²SCAN shows that the coarser mesh displaces its structure, that is corrected in the same way."}, "structure": {"cell": {"a": 6.714, "b": 11.805, "c": 6.679, "beta": 108.56}, "sites": [["Ga", "4a", 0, 0.0848, 0], ["Ga", "4a", 0.0321, 0.2516, 0.5035], ["Se", "4a", 0.1345, 0.4149, 0.3637], ["Se", "4a", 0.1455, 0.2558, 0.8896], ["Se", "4a", 0.1611, 0.0785, 0.3846]], "relaxed_in": "r²SCANh", "starting_structure": "a measured one from the Crystallography Open Database", "before_relaxation": {"space_group": "Cc", "cell": {"a": 6.66, "b": 11.65, "c": 6.66, "beta": 108.12}, "sites": [["Ga", "4a", 0, 0.0798, 0], ["Ga", "4a", 0.0301, 0.2568, 0.5033], ["Se", "4a", 0.1312, 0.4207, 0.3632], ["Se", "4a", 0.1411, 0.2572, 0.8927], ["Se", "4a", 0.1678, 0.0818, 0.3884]]}}, "values": {"volume_Å3_per_atom": 25.09, "density_g_per_cm3": 4.98, "formation_energy_eV_per_atom": -0.738, "band_gap_eV": 2.21, "least_direct_gap_eV": 2.21, "magnetic_order": "none"}, "measured": ["Measured at an unlisted temperature: a = 6.660 Å, b = 11.650 Å, c = 6.660 Å and β = 108.12° (Acta Crystallographica C 39, 968, 1983; COD 2020137). The relaxed volume is 2.2% larger. In the measured cell, the relaxed fractional coordinates put every atom within 0.07 Å of its measured place."], "notes_on_the_results": {"notes": ["Relaxed Ga₂Se₃: space group Cc, 10 atoms in the primitive cell, 25.09 Å³ per atom, 4.98 g/cm³", "Neighbours: Ga1 has 4 Se (1 at 2.33, 2 at 2.45 and 1 at 2.46 Å) [GaSe₄ tetrahedron, angles 102 to 118°]. Ga2 has 4 Se (1 at 2.34, 2 at 2.45 and 1 at 2.46 Å) [GaSe₄ tetrahedron, angles 106 to 112°]. Se1 has 2 Ga at 2.33 and 2.34 Å (105° apart). Se2 has 3 Ga (1 at 2.45 and 2 at 2.46 Å). Se3 has 3 Ga at 2.45 Å. The shortest Ga–Ga distance is 3.69 Å.", "Formation energy: −0.738 eV per atom, from α-Ga (space group Cmce) and trigonal Se (space group P3_121).", "Magnetism: no moments.", "r²SCAN had relaxed the crystal to 25.25 Å³ per atom.", "Band gap (r²SCANh): 2.21 eV, direct, at Γ. On this structure r²SCAN's gap is 1.66 eV, and direct."]}, "run_times": {"this_calculation": ["r²SCAN single point, 4 runs (10 atoms): from 14 s (3×3×3 k-mesh) to 80 s (180 k-points) on 4 vCPUs, summing to 2.5 min.", "r²SCAN relaxation (10 atoms, 36 k-points, 5 steps): 20 s on 4 vCPUs (Intel Xeon 6975P-C).", "r²SCANh relaxation (10 atoms, 3×3×3 k-mesh, 5 steps): 29 s on 16 vCPUs (AMD EPYC).", "r²SCAN single point with band energies, 2 runs (10 atoms, 36 k-points): 18 s (bands at 5 k-points) and 41 s (bands at 68 k-points) on 4 vCPUs (Intel Xeon).", "r²SCANh single point with band energies (10 atoms, 36 k-points, bands at 1 k-point): 33 s on 16 vCPUs (AMD EPYC).", "Together these used 32 vCPU-minutes."]}}